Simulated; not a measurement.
{"formula": "Eu2Co(SO4)2(TeO3)2", "space_group": "P-1", "property": "band gap", "method": {"name": "HSE06, without phonons or spin–orbit coupling", "program": "dft", "known_error": "In our tests on 44 magnetic insulators of 3d metals, HSE06 missed the measured gap, mostly an edge of absorption, by 0.7 eV on average, and was usually too wide."}, "notes": ["The least direct gap is taken within one spin.", "HSE06 can hold up moments and open a false gap in a compound that is really a metal, as many with one d electron or a mixed valence are.", "HSE06 with spin–orbit coupling isn't set up here for magnets.", "Spin–orbit coupling, which is left out, splits a partly filled f shell, and may change this gap markedly.", "Coordinates of k are in the reciprocal axes of the conventional cell.", "The remaining notes are on the crystal's structure and ground state.", "r²SCAN can make the volume of a compound of divalent Eu 5% too small. It also binds trivalent Eu too weakly, by about 0.6 eV for each Eu atom beyond its usual error, in our test against measurement.", "r²SCAN+U can choose the wrong magnetic order, or give one to a crystal that really has none."], "caution": "The crystal's structure or ground state is in some doubt; see the notes after the results.", "structure": {"cell": {"a": 5.275, "b": 7.947, "c": 8.207, "alpha": 63.31, "beta": 73.28, "gamma": 85.29}, "sites": [["Eu", "2i", 0.0793, 0.252, 0.5137], ["Co", "1a", 0, 0, 0], ["Te", "2i", 0.4872, 0.7291, 0.1559], ["S", "2i", 0.2385, 0.7524, 0.755], ["O", "2i", 0.1105, 0.5913, 0.7593], ["O", "2i", 0.1215, 0.7723, 0.9308], ["O", "2i", 0.1887, 0.9217, 0.5884], ["O", "2i", 0.251, 0.9242, 0.1588], ["O", "2i", 0.2633, 0.5635, 0.3922], ["O", "2i", 0.2746, 0.183, 0.7624], ["O", "2i", 0.4753, 0.2718, 0.2702]], "relaxed_in": "r²SCAN+U (U = 2.3 eV on Co)", "starting_structure": "a calculated one from the Materials Project"}, "values": {"band_gap_eV": 1.21, "gap_type": "between opposite spins", "valence_top_at": "zone-boundary point k = (0.5, 0, 0.5)", "conduction_bottom_at": "zone-boundary point k = (0.5, 0, 0)", "least_direct_gap_eV": 1.4, "least_direct_gap_at": "zone-boundary point k = (0, 0, 0.5)", "band_gap_with_spin_orbit_eV": null, "sizes_of_the_largest_moments_within_atomic_spheres_μB": {"Eu": 5.92, "Co": 2.59}}, "ground_state": {"method": "r²SCAN+U", "program": "dft", "energy_above_hull_meV_per_atom": 0, "band_gap_eV": 0.0, "band_gap_with_spin_orbit_eV": 0.0, "magnetic_order": "ferromagnetic", "kind_of_order_is_decided_in_this_method": false}, "notes_on_the_results": {"notes": ["The valence top is in the minority spin, and the conduction bottom in the other.", "The structure was relaxed as a metal's, since r²SCAN+U leaves it no gap.", "The remaining notes are on the crystal's structure and ground state.", "Its Eu has a moment of about 6 μB, which marks it as trivalent, or nearly so. The real trivalent ion has no moment in its ground state, since its orbital moment, which is left out here, cancels its spin. r²SCAN+U also puts its one empty majority-spin 4f level at or just above the Fermi level, which closes any real gap or makes it far too narrow.", "The magnetic order is undecided, since the lowest states are too close to rank with confidence.", "The ground state's Fermi level lies about 0.2 eV below a gap of about 2.9 eV, with 2 holes between them for every 21 atoms. r²SCAN puts europium's filled 4f states too high, which often closes a gap, and then makes its magnetic order unreliable. In that functional the crystal's electrons nearly fill whole bands, so the real one may well be a semiconductor."]}, "run_times": {"this_property": ["HSE06 single point with band energies, 2 runs (21 atoms, 60 k-points, spin-polarised): 2.1 min (bands at 8 k-points) and 2.3 min (bands at 7 k-points) on 32 vCPUs (AMD EPYC)."]}}